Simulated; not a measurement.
{"formula": "FeV(P2O7)2", "space_group": "P1", "property": "piezoelectric response", "method": {"name": "r²SCAN+U (U = 2.5 eV on Fe and 1 eV on V), from the Berry phases and stresses of strained cells, the Born charges and the vibrations at Γ, at 0 K, with those charges from Berry phases, and with the electronic permittivity in HSE06, in its magnetic order", "program": "dft", "known_error": "In our tests of r²SCAN on three crystals like wurtzite, d₃₃ was 2 to 20% from the measured one, and a soft crystal's coefficients, or those whose electrons' and atoms' parts largely cancel, can be much further off; none of those tests was on a magnet."}, "notes": ["Perturbation theory here doesn't take r²SCAN with spin, so the electronic permittivity, on which k² and g rest in part, is HSE06's. In our tests HSE06's electronic permittivity was 5% below the measured one in MnO, and 7 to 25% below PBEsol+U's in four oxides.", "The coefficients are the independent ones of one domain, in Voigt's notation, with x along a and y in the plane of a and b. e is for a held strain, and d for a free crystal. Both change sign in the inverted crystal.", "The remaining notes are on the crystal's structure and ground state.", "In our tests on oxides, the gap in r²SCAN with a U missed measured ones by 0.5 eV on average, and was about as often too wide as too narrow.", "r²SCAN+U can choose the wrong magnetic order, or give one to a crystal that really has none."], "structure": {"cell": {"a": 4.811, "b": 6.958, "c": 7.948, "alpha": 89.51, "beta": 89.06, "gamma": 74.05}, "sites": [["Fe", "1a", -0.0037, 0.0012, 0.0007], ["V", "1a", 0.4274, 0.5402, 0.4986], ["P", "1a", 0.4546, 0.1588, 0.76], ["P", "1a", 0.6017, 0.7633, 0.1792], ["P", "1a", 0.8202, 0.7726, 0.6864], ["P", "1a", 0.9845, 0.3775, 0.2637], ["O", "1a", 0.0748, 0.1876, 0.168], ["O", "1a", 0.0661, 0.7096, 0.5561], ["O", "1a", 0.1824, 0.1034, 0.8024], ["O", "1a", 0.2477, 0.4401, 0.3229], ["O", "1a", 0.3655, 0.8015, 0.0536], ["O", "1a", 0.386, 0.3458, 0.6434], ["O", "1a", 0.4827, 0.7369, 0.3594], ["O", "1a", 0.6153, 0.6388, 0.6695], ["O", "1a", 0.6453, 0.9923, 0.6321], ["O", "1a", 0.6335, 0.183, 0.9068], ["O", "1a", 0.782, 0.3752, 0.4165], ["O", "1a", 0.781, 0.9078, 0.1866], ["O", "1a", 0.8077, 0.5438, 0.1395], ["O", "1a", 0.9242, 0.7759, 0.8615]], "relaxed_in": "r²SCAN+U (U = 2.5 eV on Fe and 1 eV on V)", "starting_structure": "a calculated one from the Materials Project"}, "values": {"largest_longitudinal_e_C_per_m2": 0.24, "largest_longitudinal_d_pC_per_N": 3.2, "largest_shear_d_pC_per_N": 8.9, "size_of_hydrostatic_d_pC_per_N": 2.1, "largest_longitudinal_g_mV_m_per_N": 24.8, "largest_thickness_coupling_k2_percent": 0.2, "largest_shear_thickness_coupling_k2_percent": 1.3, "largest_clamped_film_e31f_C_per_m2": 0.41, "largest_harvesting_figure_GPa": 1.2, "e_C_per_m2": {"e11": 0.01, "e12": 0.27, "e13": 0.08, "e14": 0.0, "e15": 0.24, "e16": 0.17, "e21": -0.06, "e22": -0.01, "e23": 0.02, "e24": -0.16, "e25": -0.02, "e26": 0.03, "e31": -0.16, "e32": -0.04, "e33": -0.01, "e34": 0.1, "e35": 0.0, "e36": 0.06}, "d_pC_per_N": {"d11": -1.4, "d12": 3.1, "d13": -2.3, "d14": -1.2, "d15": 4.6, "d16": 6.4, "d21": -0.5, "d22": -0.1, "d23": 0.0, "d24": -2.5, "d25": 0.5, "d26": 1.3, "d31": -1.4, "d32": 0.0, "d33": -0.5, "d34": 1.7, "d35": -0.5, "d36": 3.3}}, "ground_state": {"method": "r²SCAN+U", "program": "dft", "energy_above_hull_meV_per_atom": 27, "magnetic_order": "antiferromagnetic"}, "notes_on_the_results": {"notes": ["Elastic constants, with the atoms free and no field: C₁₁ = 158, C₁₂ = 51.2, C₁₃ = 35.8, C₂₂ = 120, C₂₃ = 64.1, C₃₃ = 105, C₄₄ = 65.3, C₅₅ = 58.9 and C₆₆ = 32.9 GPa, among others.", "The longitudinal e is largest in size along (x, y, z) = (0.78, 0.49, 0.39), at +0.24 C/m². Of that, −0.04 comes from the electrons with the atoms held, and +0.28 from the atoms' shifts, to which the vibration at 234 cm⁻¹ (68% O and 24% V, by kinetic energy) gives +0.30.", "A plate's most nearly longitudinal thickness vibration has a coupling k² of up to 0.2%, with the plate's normal along (x, y, z) = (0.75, 0.41, 0.51). Along it, the static permittivity with the cell held is 14.5, and the stiffness against stretching is 185 GPa. A shear thickness vibration's k² is up to 1.3%, with the normal along (x, y, z) = (−0.89, −0.28, 0.36). Its motion is along (x, y, z) = (−0.22, 0.89, 0.41), with an e of 0.25 C/m² in size and a stiffness at zero field of 30.2 GPa. The static permittivity along that normal is 18.1.", "In a film that its substrate holds in the plane, the transverse coefficient e₃₁,f, which is the charge on its faces for a stretch in the plane, is up to 0.41 C/m² in size, with the film's normal along (x, y, z) = (−0.89, 0.35, 0.29). With that normal, e₃₁,f is −0.41 C/m² for a stretch along (x, y, z) = (0.44, 0.85, 0.30), against −0.16 for one across that. Of the −0.41, +0.04 comes from the electrons with the atoms held, and −0.45 from the atoms' shifts, to which the vibration at 234 cm⁻¹ (68% O and 24% V, by kinetic energy) gives −0.37. The harvesting figure e₃₁,f²/ε is up to 1.2 GPa, with the normal along (x, y, z) = (−0.87, 0.39, 0.31), where the film's relative permittivity is 15.8.", "In size, the largest longitudinal d is 3.2 pC/N, along (x, y, z) = (0.70, 0.70, 0.15). The largest voltage coefficient g of a plate with electrodes on its faces, which is d over the free crystal's permittivity, both along its normal, is 24.8 mV m/N, along (x, y, z) = (0.63, 0.75, 0.20). The largest shear coefficient of any cut is 8.9 pC/N in size, with the field along (x, y, z) = (0.97, 0.24, −0.09), and the shear in a plane that contains the field. The hydrostatic coefficient, which is the polarisation that an equal pressure on all sides gives, is 2.1 pC/N in size.", "For comparison, the crystal was relaxed again and calculated wholly in PBEsol, with a U of 3.5 eV on Fe and 2.4 eV on V. Its volume there is 1.2% larger. Its gap on the k-mesh is then 1.24 eV. That gives a largest longitudinal e of 0.23 C/m² and d of 3.4 pC/N. That relaxation, and any run in PBEsol with phonons or Berry phases, count in this record's times, but not in its values."]}, "run_times": {"this_property": ["r²SCAN+U finite-difference Γ-point phonons with their ground state (40 atoms, 48 k-points, spin-polarised): 1.8 h on 16 vCPUs (Intel Xeon).", "r²SCAN+U single point with Berry-phase polarisation, 134 runs (40 atoms, spin-polarised): from 43 s to 4.2 min (both of those: 120 k-points) on 16 vCPUs, summing to 3.7 h.", "HSE06 single point (40 atoms, 24 k-points, spin-polarised): 1.9 min on 16 vCPUs (AMD EPYC).", "HSE06 DFPT permittivity and Born charges with their ground state (40 atoms, 24 k-points, further k-points of its own for the field's response, spin-polarised): 12 min on 32 vCPUs (AMD EPYC).", "PBEsol+U single point, 2 runs (40 atoms, spin-polarised): 18 s (24 k-points) and 50 s (90 k-points) on 16 vCPUs (AMD EPYC).", "PBEsol+U relaxation (40 atoms, 24 k-points, spin-polarised, 8 steps): 31 s on 16 vCPUs (AMD EPYC).", "PBEsol+U single point with band energies, 3 runs (40 atoms, 90 k-points, spin-polarised): from 47 s (bands at 15 k-points) to 4.1 min (bands at 107 k-points) on 16 vCPUs, summing to 6.1 min.", "PBEsol+U DFPT Γ-point phonons, permittivity and Born charges with their ground state (40 atoms, 48 k-points, further k-points of its own for the field's response, spin-polarised): 34 min on 16 vCPUs (Intel Xeon).", "PBEsol+U single point with Berry-phase polarisation, 13 runs (40 atoms, 100 k-points, spin-polarised): 36 to 95 s each on 16 vCPUs, summing to 11 min.", "Together these used 108 vCPU-hours."]}}